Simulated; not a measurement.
{"formula": "SrPdRuO6", "space_group": "P312", "property": "Bader charges", "method": {"name": "r²SCAN, with Bader's analysis of the density", "program": "our DFT code", "known_error": "In our tests on over 100 crystals, our DFT code's and VASP's mean charges of an element differed by 0.01 e in the median, and by about 0.3 e at most, in perchlorates, where our DFT code's match a calculation with all the electrons."}, "notes": ["A Bader charge is not an oxidation state: in a salt it's usually smaller, and in an alloy it also counts how the atoms share the space.", "Our own script averages the atoms' charges, and gives any maximum of the density on a bond between two like atoms of a non-metal or metalloid to those atoms.", "Electrons between the atoms, as in an electride, count as an atom's unless the density has a maximum there.", "The remaining notes are on the crystal's structure and ground state.", "Without a U, r²SCAN can turn an insulating oxide or halide with moments into a metal.", "r²SCAN can give a metal moments that are too large, or that the real one lacks, and can choose the wrong order."], "caution": "The crystal's structure or ground state is in some doubt; see the notes after the results.", "values": {"mean_charges_e": {"Sr": 1.71, "Pd": 1.57, "Ru": 2.23, "O": -0.92}, "mean_basin_volumes_Å3": {"Sr": 17.7, "Pd": 10.9, "Ru": 9.5, "O": 14.3}}, "structure": {"cell": {"a": 5.193, "c": 5.308}, "sites": [["Sr", "1a", 0, 0, 0], ["Pd", "1d", "1/3", "2/3", 0.5], ["Ru", "1f", "2/3", "1/3", 0.5], ["O", "6l", 0.3824, 0.0092, 0.7015]], "relaxed_in": "r²SCAN", "starting_structure": "a calculated one from the Alexandria database"}, "ground_state": {"method": "r²SCAN", "program": "our DFT code", "energy_above_hull_meV_per_atom": 42, "magnetic_order": "ferromagnetic"}, "notes_on_the_results": {"notes": ["The remaining notes are on the crystal's structure and ground state.", "A distortion to a lower symmetry strains the crystal by up to 0.9% and shifts atoms by up to 0.03 Å, which is averaged out in the structure that is given.", "The ground state leaves out spin–orbit coupling, which is strong on Ru, and can change or remove the moments, and with them the order and any gap."]}, "run_times": {"this_property": ["Our DFT code, r²SCAN single point with Bader charges (9 atoms, 720 k-points, spin-polarised): 43 s on 16 vCPUs (AMD EPYC)."]}}